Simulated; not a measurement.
{"formula": "Cs2CaCuBr5", "space_group": "Cmc2_1", "property": "refractive index and optical absorption", "method": {"name": "r²SCAN+rVV10 by independent particles, moved to HSE06's gap, without excitons, local fields, phonons or spin–orbit coupling", "program": "dft", "known_error": "In our tests on 54 crystals with direct gaps over 1.2 eV, it missed the refractive index measured below the gap by 3% on average, while Abbe numbers were about a quarter too high, and absorption near the edge was often only half the measured."}, "notes": ["The onsets share the error of HSE06's gap. In our tests on 80 compounds of Cu or Ag, HSE06 missed the measured gap by 0.35 eV on average, and was usually too narrow.", "The remaining notes are on the crystal's structure and ground state.", "r²SCAN binds monovalent Cu in halides too weakly against divalent Cu and the metal, by 0.3 to 0.5 eV for each Cu atom in our tests against measurement. So it makes the real CuCl, CuBr and CuI unstable, and halides with less Cu too stable.", "r²SCAN+rVV10 puts Cu's and Ag's filled d levels too high, so such a compound's gap is typically 1 to 2 eV too narrow, and can close."], "caution": "The crystal's structure or ground state is in some doubt; see the notes after the results.", "structure": {"cell": {"a": 4.329, "b": 19.605, "c": 14.725}, "sites": [["Cs", "4a", 0, 0.1252, 0], ["Cs", "4a", 0, 0.1274, 0.3544], ["Ca", "4a", 0, 0.1826, 0.6704], ["Cu", "4a", 0, 0.4466, 0.2735], ["Br", "4a", 0, 0.0355, 0.6903], ["Br", "4a", 0, 0.3135, 0.0393], ["Br", "4a", 0, 0.3172, 0.307], ["Br", "4a", 0, 0.3267, 0.6769], ["Br", "4a", 0, 0.4993, 0.42]], "relaxed_in": "r²SCAN+rVV10", "starting_structure": "a calculated one from the Alexandria database"}, "values": {"refractive_index_at_long_wavelengths": 1.74, "electronic_permittivity": 3.03, "refractive_index_at_589_nm": 1.77, "refractive_index_at_589_nm_by_polarisation": {"along a": 1.79, "along b": 1.77, "along c": 1.76}, "birefringence_at_long_wavelengths": 0.027, "birefringence_at_589_nm": 0.033, "abbe_number": 34, "onset_of_direct_absorption_at_1_per_μm_eV": 3.91, "onset_above_band_gap_eV": 0.09, "onset_of_direct_absorption_at_10_per_μm_eV": 5.42, "direct_absorption_at_589_nm_per_μm": 0, "efficiency_of_an_ideal_solar_cell_0.5_μm_thick_by_direct_absorption_percent": 0.1}, "ground_state": {"method": "r²SCAN+rVV10", "program": "dft", "energy_above_hull_meV_per_atom": 36, "magnetic_order": "none"}, "notes_on_the_results": {"notes": ["Every transition is moved up by 1.29 eV, which makes the least direct gap 3.82 eV, as in HSE06. That is also its band gap.", "The transition across r²SCAN+rVV10's least direct gap, at Γ, is weak: its Kane energy 2|p|²/m is 0.22 eV, as a mean over polarisations (0.00 along a, 0.00 along b and 0.66 along c). The first transition at that point whose mean Kane energy is 1 eV or more lies 2.31 eV higher.", "Some polarisation reaches 1 per μm at 3.87 eV, and at 4.43 eV all of them do, a spread of 0.56 eV. By axis, it is first reached at 3.87 eV along a, 4.43 eV along b and 3.95 eV along c.", "Up to 11 eV, the mean ε₂, smoothed by 0.1 eV, has peaks of 0.41 at 4.6 eV, 0.79 at 5.6 eV and 5.3 at 9.3 eV.", "The remaining notes are on the crystal's structure and ground state.", "The crystal's relaxation moved far from the starting structure."]}, "run_times": {"this_property": ["HSE06 single point with band energies (18 atoms, 20 k-points, bands at 3 k-points): 19 s on 32 vCPUs (AMD EPYC).", "r²SCAN+rVV10 single point with independent-particle optics (18 atoms, 40 k-points, 20-point k-mesh for the optics, 199 bands, k·p interpolation between the k-points): 2.3 min on 4 vCPUs (Intel Xeon).", "r²SCAN+rVV10 single point with independent-particle optics (18 atoms, 40 k-points, 1 k-point for the optics, 53 empty bands): 2.0 min on 4 vCPUs (Intel Xeon).", "Together these used 27 vCPU-minutes."]}}